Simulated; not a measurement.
{"formula": "FrOCN", "space_group": "Ima2", "property": "electric field gradients and quadrupole couplings", "method": {"name": "r²SCAN", "program": "dft", "known_error": "In our tests on 74 crystals, 83 quadrupole couplings of various elements lay typically 10% from the measured ones, and within 25% four times in five, though small ones can be far off."}, "notes": ["The gradients are for atoms at rest. Vzz is the tensor's principal value of largest size. A coupling is the size of eQVzz/h, for the isotope's tabulated quadrupole moment Q (Stone, IAEA, INDC(NDS)-0833, 2021).", "We haven't compared a gradient at Fr with measurement, so the known error doesn't cover it.", "The values leave out spin–orbit coupling.", "The remaining notes are on the crystal's structure and ground state.", "Nearly all the compounds of Fr from which the hull is built are copies of like elements' compounds, so a missing competing phase is likelier than usual.", "The gap in r²SCAN is typically 20 to 30% too narrow, by our tests.", "With spin–orbit coupling a gap in r²SCAN is usually too narrow, so it needn't be nearer the real one than the gap without."], "values": {"sites": {"Fr": {"Vzz_1e21_V_per_m2": -8.91, "asymmetry": 0.68}, "C": {"Vzz_1e21_V_per_m2": -2.95, "asymmetry": 0.03}, "O": {"Vzz_1e21_V_per_m2": 11.3, "asymmetry": 0.02, "isotope": "17O", "quadrupole_coupling_size_MHz": 7.0, "highest_NQR_line_MHz": 2.1}, "N": {"Vzz_1e21_V_per_m2": -1.44, "asymmetry": 0.25, "Vzz_axis": "towards a neighbouring C", "isotope": "14N", "quadrupole_coupling_size_MHz": 0.709, "highest_NQR_line_MHz": 0.576}}}, "structure": {"cell": {"a": 8.259, "b": 6.593, "c": 6.68}, "sites": [["Fr", "4a", 0, 0, 0], ["C", "4b", 0.25, 0.0018, 0.5014], ["O", "4b", 0.25, 0.1303, 0.3701], ["N", "4b", 0.25, 0.6227, 0.1301]], "relaxed_in": "r²SCAN", "starting_structure": "a guess, made by putting other elements into another crystal's structure, with its cell estimated from like compounds, by learned potentials and a fit to DFT's volumes"}, "ground_state": {"method": "r²SCAN", "program": "dft", "energy_above_hull_meV_per_atom": 0, "magnetic_order": "none"}, "notes_on_the_results": {"notes": ["By Löwdin's projections, N's p orbital along the axis of Vzz holds 1.43 electrons, and the two across it 1.33 each on average. These counts move charge from anions to cations, so they compare only between sites with like neighbours, and to about 0.03 electron. In our tests an imbalance of under 0.2 electron followed the gradient poorly."]}, "run_times": {"this_property": ["r²SCAN single point with electric field gradients (8 atoms, 192 k-points): 23 s on 4 vCPUs (Intel Xeon).", "r²SCAN single point (8 atoms, 192 k-points): 33 s on 4 vCPUs (Intel Xeon).", "Together these used 3.7 vCPU-minutes."]}}